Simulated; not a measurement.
{"formula": "NaNpTe2O8", "space_group": "P-1", "property": "relaxed structure and formation energy", "method": {"name": "r²SCAN", "program": "dft", "known_error": "On compounds of Pa to Cm in our tests, with or without rVV10, it missed over 50 measured formation enthalpies by 0.07 to 0.08 eV per atom and 147 volumes by 2.2% on average."}, "notes": ["A learned potential took the relaxation's first steps, and DFT finished it. No distortion of lower symmetry was looked for, except any that an order of spins or orbitals brings, so the crystal may be unstable against one.", "The values with spin–orbit coupling rest on a further run, with no atom moved. All the others leave it out. With Pa to Cm we haven't tested the coupling's effect on the formation energy against measurement, and it can differ much between functionals and between programs.", "The hull is built from a list of measured and predicted phases of these elements, in the same method. Most of those were relaxed by a learned potential and then loosely by DFT, which in a few left the potential's cell as it was.", "In our tests the cohesive energies of Th to Cm missed by up to 1 eV per atom.", "A label such as O1 counts that element's sites, in the structure's order.", "The formation energy is relative to bcc Na, α-Np, trigonal Te and O₂ molecules.", "Our list of phases has no other structure of this formula, so none was compared.", "Neptunium has no stable isotope, so this crystal is radioactive.", "Where empty 5f levels set the gap, that in r²SCAN can be far narrower than a hybrid functional's, and we haven't tested it against measurement."], "values": {"formation_energy_eV_per_atom": -1.808, "energy_above_hull_meV_per_atom": 82, "cohesive_energy_eV_per_atom": 4.53, "band_gap_eV": 0.85, "gap_is_direct": false, "least_direct_gap_eV": 0.86, "density_g_per_cm3": 5.68, "volume_Å3_per_atom": 15.68, "magnetic_order": "none", "formation_energy_with_spin_orbit_eV_per_atom": -1.822, "band_gap_with_spin_orbit_eV": 0.76, "least_direct_gap_with_spin_orbit_eV": 0.77, "dimensions_of_bonding": 3, "is_polar": false, "nearest_neighbours_Å": {"Np–O": 1.81, "Te–O": 1.87, "Na–O": 2.33}, "neighbours": {"Na": "6 O (2 at 2.33, 2 at 2.50 and 2 at 2.55 Å)", "Np": "6 O (2 at 1.81, 2 at 2.04 and 2 at 2.28 Å, the nearest two 180° apart) [NpO₆ octahedron, uneven bonds, angles 84 to 96°]", "Te": "4 O at 1.87 to 2.17 Å", "O1": "1 Np at 1.81 Å and 1 Na at 2.50 Å", "O2": "1 Te at 1.87 Å, 1 Np at 2.28 Å and 1 Na at 2.55 Å", "O3": "1 Te at 2.03 Å and 1 Np at 2.04 Å", "O4": "2 Te at 1.90 and 2.17 Å and 1 Na at 2.33 Å"}, "shortest_distances_of_other_pairs_Å": {"Na–Np": 3.55}, "lowest_mixture_of_other_formulas": [{"formula": "Na2NpTeO7", "space_group": "Ama2", "share_of_atoms": 0.458, "formation_energy_eV_per_atom": -2.15, "structure_is_by_analogy": true}, {"formula": "NpTeO5", "space_group": "Pbcm", "share_of_atoms": 0.292, "formation_energy_eV_per_atom": -2.197, "structure_is_by_analogy": true}, {"formula": "TeO2", "space_group": "P4_32_12", "share_of_atoms": 0.25, "formation_energy_eV_per_atom": -1.056, "structure_is_from": "the Materials Project"}], "energy_above_that_mixture_meV_per_atom": 82}, "structure": {"cell": {"a": 5.237, "b": 5.119, "c": 7.1, "alpha": 82.67, "beta": 86.62, "gamma": 86.58}, "sites": [["Na", "1a", 0, 0, 0], ["Np", "1b", 0, 0, 0.5], ["Te", "2i", 0.4715, 0.4621, 0.2263], ["O", "2i", 0.0784, 0.2174, 0.6669], ["O", "2i", 0.2346, 0.1984, 0.2472], ["O", "2i", 0.3072, 0.7577, 0.5806], ["O", "2i", 0.3053, 0.6563, 0.9692]], "relaxed_in": "r²SCAN", "before_relaxation": {"source": "a calculated one from the Alexandria database", "space_group": "P-1", "cell": {"a": 5.283, "b": 5.316, "c": 7.124, "alpha": 82.32, "beta": 87.01, "gamma": 87.09}, "sites": [["Na", "1a", 0, 0, 0], ["Np", "1b", 0, 0, 0.5], ["Te", "2i", 0.4754, 0.4553, 0.2283], ["O", "2i", 0.0946, 0.2011, 0.673], ["O", "2i", 0.2361, 0.196, 0.2517], ["O", "2i", 0.2976, 0.7496, 0.5744], ["O", "2i", 0.3076, 0.6589, 0.9708]]}}, "notes_on_the_results": {"notes": ["Through its 6 O, Na shares edges with 2 Np, and corners with 6 Te. Through its 6 O, Np shares edges with 2 Na, and corners with 4 Te. Through its 4 O, Te shares an edge with 1 Te, and corners with 3 Na and 2 Np.", "No moments survive from a start with parallel spins.", "The band gap is indirect, from the zone-boundary point k = (0, 0.5, 0.5) to the zone-boundary point k = (0.5, 0.5, 0.5). The least direct gap lies at the zone-boundary point k = (0, 0.5, 0.5). Here k is in the reciprocal axes of the conventional cell.", "Spin–orbit coupling changes the gap by at most a third, and on average narrows the direct gaps by under a third of the least one, so the bands are taken not to be inverted by it."]}, "run_times": {"relaxation_and_ground_state": ["The learned potential PET-OMat, first guess at the structure, which DFT may not use (12 atoms): 13 s on 4 vCPUs (AMD EPYC).", "r²SCAN single point, 2 runs (12 atoms): 35 s (72 k-points) and 56 s (60 k-points, spin-polarised) on 4 vCPUs (Intel Xeon).", "r²SCAN single point, 3 runs (12 atoms): from 18 s (256 k-points) to 58 s (60 k-points, spin-polarised) on 16 vCPUs (Intel Xeon), summing to 1.8 min.", "r²SCAN relaxation (12 atoms, 96 k-points, 12 steps): 45 s on 16 vCPUs (AMD EPYC).", "r²SCAN single point with band energies, 2 runs (12 atoms, 120 k-points): 18 s (bands at 52 k-points) and 30 s (bands at 355 k-points) on 16 vCPUs (Intel Xeon).", "r²SCAN+SOC single point with band energies, 2 runs (12 atoms, 72 k-points): 69 s (bands at 13 k-points) and 9.6 min (with a search for the band edges over many further k-points) on 16 vCPUs (Intel Xeon).", "Together these used 3.9 vCPU-hours."]}}